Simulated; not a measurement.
{"material": "amorphous SiO₂/largely crystalline HfO₂ with an oxide layer of Mg", "family": "dipole layers between amorphous silica and largely crystalline hafnia", "design": {"dopant": "Mg", "codopant": null, "share": 50}, "added_cations_1e14_per_cm2": {"Mg": 7.26}, "method": "Learned potentials made this structure. NEP89 quenched the two films, and PET-MAD relaxed them, and then, with every mass set to 25 u, melted the middle of the stack at 5000 K, held it at 3200 K for 4.5 ps, cooled it to 1400 K in 9 ps and then to 100 K, and relaxed it. r²SCAN at 500 eV (PAW, Γ point, dipole correction) then relaxed it for up to 12 steps, towards 0.12 eV/Å. Atoms tagged 0 stayed where the potentials put them, and those tagged 2 moved as one body. A threshold shift is the vacuum step of a blank, which is the same stack with a layer of HfO₂, less this stack's.", "check_against_measurements": "This method missed its check: for six elements, differences between mean shifts were 0.32 V off, where 0.25 was allowed and predicting no change gives 0.44. That supports a large change's direction, and not its size. The other quantities are unchecked.", "limits": "There is no silicon channel, gate metal or fixed charge, and the layer was put at the interface by hand. The potentials have no explicit long-range electrostatics. PET-MAD's energies favour large dipoles more than r²SCAN's do, so it probably exaggerates differences between layers. The slab's free faces can set its gap.", "note": "This is one small glass. Its step scatters by about 0.8 V from glass to glass, so only the mean of many is a prediction. A state's shares are as the DFT code divides it among the atoms, and another division would give other shares.", "caution": "Some of these results are doubtful; see the notes after them.", "zero_of_the_shifts": "The blank only adds HfO₂ to HfO₂, which should shift nothing, yet its vacuum step lies 0.26 ± 0.05 V from that of the stack with no layer, for an unknown cause. So the zero of these shifts is unsure by about that much, and those from the blank were mostly more negative than the measured ones.", "threshold_shift_of_all_cells_V": {"mean": -0.404, "standard_error": 0.085, "cells": 128, "mean_from_the_stack_with_no_layer": -0.139}, "r2SCAN": {"vacuum_step_hafnia_less_silica_eV": -2.529, "slab_gap_eV": 2.767, "highest_filled_state_shares": {"O": 0.95, "Si": 0.03, "Hf": 0.0, "Mg": 0.02}, "lowest_empty_state_shares": {"O": 0.38, "Si": 0.0, "Hf": 0.62, "Mg": 0.0}, "threshold_shift_V": 0.601, "largest_force_left_eV_per_angstrom": 0.118, "dopants": {"Mg": {"effective_coordination_number": 3.79, "oxygen_bond_angstrom": 1.985, "share_of_its_oxygens_on_Si": 0.55, "share_of_its_oxygens_on_Hf": 0.55}}, "Si_O_Si_bridges": 41, "oxygens_on_one_Si": 15, "O_O_bonds": 0}, "structure_from_the_learned_potentials": {"cell_angstrom": [10.5, 10.5, 28.0], "elements": "O O O O Si O O Si Si Si O O Si O O O O Si Si O O O O O Si Si O Si O O O O O Si Si Si O Si Si Si Si O O O O O O Si O O O O O O O O O O Si Si Si O O Si O O Si O O O Si O O O O O Hf O O Hf O O O O Hf O O O O O O O Hf O Hf O Hf O O Hf O O Hf Hf Hf Hf O Hf Hf O O Hf O O Hf O O O O O O Hf Hf O Hf O O O O O Hf Hf Hf O O Hf O Hf O O Hf O O O Mg Mg O O Mg O Mg O O Mg O O Mg O Mg Mg", "tags": "1011010000011000100100010110010101111111100011011001010111101110100100012111122221221221111122111222111211122112121221212111211212122222122112221111111111111111", "positions_angstrom": [[2.273, 6.124, 10.56], [8.428, 9.501, 7.349], [1.236, 2.568, 9.556], [0.026, 7.532, 9.954], [6.46, 1.243, 5.873], [5.986, 8.967, 11.354], [7.334, 5.438, 5.59], [0.918, 10.482, 6.387], [5.293, 10.36, 8.118], [8.407, 6.592, 6.048], [3.147, 2.494, 5.956], [1.908, 6.093, 13.331], [9.617, 9.825, 11.8], [2.041, 4.934, 5.926], [6.105, 4.55, 7.84], [6.341, 0.931, 7.465], [5.072, 10.459, 9.731], [0.314, 2.493, 8.2], [7.405, 8.448, 8.045], [2.33, 9.708, 13.933], [0.814, 1.424, 7.11], [8.409, 8.034, 5.218], [5.873, 8.886, 7.656], [4.946, 5.36, 9.913], [0.693, 5.272, 6.794], [4.941, 10.264, 11.454], [3.028, 8.105, 12.022], [3.574, 0.929, 6.001], [9.287, 2.164, 8.593], [5.066, 2.729, 9.616], [3.861, 0.274, 7.477], [4.925, 10.068, 13.113], [2.281, 0.068, 5.489], [0.878, 6.249, 9.664], [4.727, 4.089, 14.629], [7.282, 8.095, 11.123], [5.363, 9.171, 17.778], [2.841, 6.492, 12.023], [8.973, 1.611, 10.101], [4.379, 7.874, 17.597], [2.249, 9.49, 12.337], [7.872, 6.982, 7.54], [10.147, 10.115, 5.439], [5.003, 0.852, 5.203], [3.125, 0.138, 11.513], [8.624, 8.532, 11.922], [0.218, 3.897, 7.459], [6.104, 2.508, 10.838], [0.7, 9.462, 11.894], [9.927, 5.966, 6.023], [1.153, 6.205, 8.022], [4.329, 5.828, 12.287], [7.592, 0.254, 5.213], [1.503, 3.322, 12.159], [3.555, 4.084, 7.967], [7.406, 1.731, 10.363], [6.079, 4.783, 14.025], [3.772, 7.915, 16.056], [0.584, 3.408, 10.812], [6.264, 4.364, 6.208], [5.646, 5.456, 11.375], [9.496, 0.031, 10.227], [0.158, 4.869, 10.275], [4.898, 4.13, 8.88], [9.701, 2.609, 11.158], [6.743, 2.852, 5.758], [3.355, 4.049, 6.341], [7.243, 2.024, 14.359], [0.94, 9.397, 7.591], [4.732, 4.597, 5.653], [8.635, 9.6, 5.74], [7.75, 8.421, 9.591], [4.518, 9.61, 20.982], [0.572, 8.186, 18.803], [9.918, 6.214, 17.802], [5.462, 3.516, 16.055], [9.904, 4.384, 16.922], [7.287, 0.864, 22.741], [1.989, 9.608, 20.775], [0.747, 2.61, 22.364], [7.287, 7.866, 22.753], [4.906, 0.461, 15.56], [7.287, 4.359, 22.747], [4.844, 4.364, 22.79], [4.224, 0.882, 17.269], [4.844, 7.858, 22.792], [4.522, 2.612, 20.976], [7.876, 7.805, 18.95], [8.362, 0.934, 19.153], [0.464, 2.63, 17.038], [3.158, 4.279, 19.187], [2.525, 10.226, 16.887], [5.992, 2.611, 22.37], [9.766, 9.61, 20.984], [4.177, 4.6, 17.453], [0.584, 4.304, 18.784], [7.131, 2.672, 18.718], [4.845, 0.863, 22.792], [7.238, 6.119, 20.792], [5.991, 9.61, 22.373], [5.889, 4.247, 18.589], [3.307, 8.042, 18.892], [9.631, 1.062, 17.297], [0.742, 6.111, 22.366], [1.772, 2.638, 18.638], [1.845, 9.708, 18.708], [10.173, 0.559, 15.494], [3.404, 7.86, 21.261], [5.986, 6.111, 22.373], [8.312, 2.656, 17.018], [9.16, 0.453, 12.755], [8.651, 7.862, 21.275], [3.275, 2.684, 17.229], [7.237, 9.612, 20.788], [7.284, 5.888, 18.466], [4.521, 6.112, 20.973], [10.099, 4.364, 22.795], [7.892, 5.233, 16.628], [2.04, 7.864, 22.739], [5.952, 1.088, 18.341], [9.767, 6.114, 20.98], [1.214, 6.218, 18.825], [7.16, 9.733, 18.617], [3.163, 0.843, 19.181], [3.407, 4.362, 21.258], [0.746, 8.019, 15.888], [8.607, 9.698, 17.259], [1.994, 2.613, 20.775], [5.283, 6.508, 17.779], [2.04, 4.357, 22.732], [2.079, 6.619, 15.427], [3.409, 0.861, 21.259], [8.655, 4.363, 21.273], [10.1, 0.862, 22.793], [9.77, 2.614, 20.981], [0.746, 9.608, 22.365], [0.572, 0.773, 18.719], [8.657, 0.862, 21.27], [2.04, 0.858, 22.729], [3.674, 5.087, 15.353], [7.422, 3.796, 15.122], [1.991, 6.117, 20.78], [10.098, 7.859, 22.797], [7.242, 2.616, 20.786], [4.14, 9.404, 14.715], [3.168, 2.118, 12.233], [4.128, 2.874, 13.759], [5.295, 1.482, 11.796], [5.555, 1.247, 13.916], [6.845, 6.545, 11.398], [9.753, 8.067, 17.286], [9.41, 3.658, 14.607], [6.315, 3.949, 11.546], [10.184, 9.048, 8.895], [8.401, 4.331, 19.164], [2.53, 6.005, 17.367], [9.138, 1.607, 14.173], [0.737, 5.145, 15.594], [1.163, 9.868, 15.405], [0.673, 4.384, 13.782]]}, "structure_after_r2SCAN": {"cell_angstrom": [10.5, 10.5, 28.0], "elements": "O O O O Si O O Si Si Si O O Si O O O O Si Si O O O O O Si Si O Si O O O O O Si Si Si O Si Si Si Si O O O O O O Si O O O O O O O O O O Si Si Si O O Si O O Si O O O Si O O O O O Hf O O Hf O O O O Hf O O O O O O O Hf O Hf O Hf O O Hf O O Hf Hf Hf Hf O Hf Hf O O Hf O O Hf O O O O O O Hf Hf O Hf O O O O O Hf Hf Hf O O Hf O Hf O O Hf O O O Mg Mg O O Mg O Mg O O Mg O O Mg O Mg Mg", "tags": "1011010000011000100100010110010101111111100011011001010111101110100100012111122221221221111122111222111211122112121221212111211212122222122112221111111111111111", "positions_angstrom": [[2.294, 6.18, 10.555], [8.428, 9.501, 7.349], [1.234, 2.574, 9.56], [0.029, 7.545, 9.965], [6.46, 1.243, 5.873], [5.982, 8.981, 11.356], [7.334, 5.438, 5.59], [0.918, 10.482, 6.387], [5.293, 10.36, 8.118], [8.407, 6.592, 6.048], [3.147, 2.494, 5.956], [1.95, 6.172, 13.326], [9.644, 9.846, 11.816], [2.041, 4.934, 5.926], [6.105, 4.55, 7.84], [6.341, 0.931, 7.465], [5.097, 10.486, 9.732], [0.314, 2.493, 8.2], [7.405, 8.448, 8.045], [2.368, 9.796, 13.925], [0.814, 1.424, 7.11], [8.409, 8.034, 5.218], [5.873, 8.886, 7.656], [4.949, 5.364, 9.911], [0.693, 5.272, 6.794], [4.966, 10.304, 11.448], [3.072, 8.158, 12.043], [3.574, 0.929, 6.001], [9.287, 2.164, 8.593], [5.085, 2.734, 9.613], [3.861, 0.274, 7.477], [4.991, 10.14, 13.122], [2.281, 0.068, 5.489], [0.896, 6.277, 9.658], [4.764, 4.185, 14.63], [7.29, 8.125, 11.119], [5.403, 9.336, 17.786], [2.876, 6.55, 12.006], [8.988, 1.632, 10.108], [4.425, 8.039, 17.592], [2.278, 9.538, 12.33], [7.872, 6.982, 7.54], [10.147, 10.115, 5.439], [5.003, 0.852, 5.203], [3.16, 0.178, 11.512], [8.625, 8.57, 11.937], [0.218, 3.897, 7.459], [6.123, 2.538, 10.833], [0.728, 9.467, 11.895], [9.927, 5.966, 6.023], [1.153, 6.205, 8.022], [4.35, 5.865, 12.272], [7.592, 0.254, 5.213], [1.53, 3.355, 12.161], [3.555, 4.084, 7.967], [7.426, 1.74, 10.4], [6.117, 4.87, 14.021], [3.814, 8.055, 16.059], [0.602, 3.43, 10.812], [6.264, 4.364, 6.208], [5.665, 5.483, 11.36], [9.507, 0.053, 10.258], [0.193, 4.894, 10.282], [4.898, 4.13, 8.88], [9.719, 2.633, 11.166], [6.743, 2.852, 5.758], [3.355, 4.049, 6.341], [7.302, 2.137, 14.358], [0.94, 9.397, 7.591], [4.732, 4.597, 5.653], [8.635, 9.6, 5.74], [7.766, 8.441, 9.591], [4.54, 9.788, 20.983], [0.616, 8.362, 18.784], [9.95, 6.382, 17.796], [5.492, 3.624, 16.064], [9.948, 4.555, 16.916], [7.309, 1.042, 22.743], [2.011, 9.787, 20.777], [0.769, 2.789, 22.365], [7.309, 8.045, 22.754], [4.958, 0.594, 15.56], [7.309, 4.538, 22.749], [4.866, 4.543, 22.791], [4.273, 1.061, 17.248], [4.865, 8.037, 22.794], [4.544, 2.791, 20.978], [7.901, 7.98, 18.962], [8.399, 1.109, 19.158], [0.498, 2.799, 17.057], [3.193, 4.457, 19.189], [2.57, 10.39, 16.884], [6.014, 2.789, 22.372], [9.787, 9.788, 20.986], [4.22, 4.758, 17.447], [0.619, 4.481, 18.787], [7.164, 2.844, 18.72], [4.867, 1.041, 22.794], [7.26, 6.298, 20.794], [6.012, 9.788, 22.375], [5.928, 4.414, 18.577], [3.355, 8.205, 18.888], [9.672, 1.235, 17.305], [0.764, 6.289, 22.368], [1.809, 2.809, 18.638], [1.896, 9.875, 18.702], [10.238, 0.726, 15.524], [3.426, 8.039, 21.263], [6.008, 6.29, 22.375], [8.338, 2.813, 17.016], [9.24, 0.46, 12.813], [8.673, 8.041, 21.276], [3.296, 2.853, 17.236], [7.259, 9.79, 20.79], [7.325, 6.056, 18.445], [4.543, 6.291, 20.975], [10.121, 4.543, 22.796], [7.93, 5.378, 16.621], [2.062, 8.042, 22.741], [5.997, 1.259, 18.33], [9.789, 6.293, 20.982], [1.258, 6.39, 18.814], [7.199, 9.903, 18.611], [3.214, 1.012, 19.18], [3.429, 4.54, 21.26], [0.802, 8.152, 15.877], [8.644, 9.87, 17.262], [2.016, 2.792, 20.777], [5.326, 6.675, 17.772], [2.062, 4.536, 22.734], [2.127, 6.752, 15.404], [3.431, 1.039, 21.26], [8.677, 4.541, 21.274], [10.122, 1.041, 22.794], [9.792, 2.793, 20.982], [0.767, 9.787, 22.367], [0.613, 0.929, 18.723], [8.679, 1.04, 21.272], [2.062, 1.037, 22.731], [3.731, 5.215, 15.346], [7.471, 3.907, 15.122], [2.013, 6.296, 20.781], [10.12, 8.037, 22.798], [7.264, 2.795, 20.788], [4.179, 9.536, 14.724], [3.211, 2.168, 12.244], [4.162, 2.963, 13.773], [5.297, 1.533, 11.795], [5.625, 1.337, 13.897], [6.87, 6.568, 11.397], [9.801, 8.232, 17.25], [9.458, 3.79, 14.612], [6.333, 3.978, 11.545], [10.189, 9.063, 8.899], [8.429, 4.503, 19.169], [2.569, 6.158, 17.359], [9.195, 1.717, 14.15], [0.795, 5.278, 15.589], [1.206, 10.005, 15.396], [0.718, 4.498, 13.765]]}, "notes_on_the_results": {"known_limit": "The melt's height was fixed by an assumed volume for each oxide, mostly near its crystal's, so the added thickness largely repeats that input, and says little about which volumes suit a glass. Also, the blank's own HfO₂ opens about two Si–O–Si bridges a cell, and leaves about four more oxygens on one Si, so a gain in bridges against the blank needn't mean that a layer makes any. "}, "run_times": ["melt and quench of 2 cells with the learned potential PET-MAD, 64 runs (160 atoms): 1,959 to 4,689 s each on 4 vCPUs (AMD EPYC, Intel Xeon).", "r²SCAN relaxation, 128 runs (160 atoms): 95 to 532 s each on 16 vCPUs (AMD EPYC, Intel Xeon).", "HSE06 single point, 4 runs (160 atoms): 400 to 609 s each on 16 vCPUs (AMD EPYC, Intel Xeon)."]}